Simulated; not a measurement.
{"formula": "Nb6RhPt", "space_group": "Pm-3", "property": "optical response and colour of a metal", "method": {"name": "r²SCAN", "program": "dft", "known_error": "In our tests on 21 metals, its reflectance near 633 nm missed the measured one by 4 percentage points in the median, but by 19 to 28 in copper, TiN and AuAl₂, and in an earlier test by 38 in VN."}, "notes": ["The spectrum is that of independent particles, without local fields or spin–orbit coupling. The free electrons' damping isn't calculated, but taken as 0.1 eV. The transitions between bands are smeared by 0.1 eV, and their lifetimes, which would smooth peaks and dips, are left out.", "A reflectance is a flat surface's at normal incidence, and the colour is that of its mirror reflection in daylight. They and ε are means over polarisations. The film is free-standing and has that mean ε, and the sunlight is AM1.5G. The sphere is far smaller than the wavelength, and a value for a range is a mean over photon energy. The dip is the lowest clear local minimum from 390 to 750 nm, and its place is only rough.", "The lowest plasmon is taken as the first energy at which ε₁ rises through zero with an ε₂ under 2, or under 5 if that zero is sharp. The strongest peak of energy loss can lie far higher. Over 8 eV ε₁ often grazes zero, so the plasmon can be many eV wide, and another zero could have counted. Its energy hasn't been tested against measurement."], "structure": {"cell": {"a": 5.16}, "sites": [["Nb", "6f", 0.2489, 0, 0.5], ["Rh", "1a", 0, 0, 0], ["Pt", "1b", 0.5, 0.5, 0.5]], "relaxed_in": "r²SCAN", "starting_structure": "a calculated one from the Open Quantum Materials Database"}, "values": {"unscreened_plasma_energy_of_free_electrons_eV": 2.87, "lowest_plasmon_eV": 16.35, "interband_onset_eV": null, "reflectance_percent": {"450 nm": 66, "550 nm": 67, "633 nm": 65, "650 nm": 66}, "permittivity_at_633_nm": {"ε1": -5.1, "ε2": 36}, "dip_in_reflectance": {"wavelength_nm": 600, "reflectance_percent": 64}, "interband_ε2": {"0.5 eV": 124, "0.75 eV": 88, "1 eV": 62, "1.25 eV": 53, "1.5 eV": 51, "2 eV": 35, "3 eV": 18, "5 eV": 12}, "plasmonic_quality_−ε1/ε2_at_633_nm": 0.14, "colour_CIELAB": {"L*": 85, "a*": -3, "b*": 0, "C*": 3}, "sunlight_absorbed_by_an_opaque_piece_percent": 32, "daylight_through_a_10_nm_film_percent": 10, "absorption_of_a_small_sphere_in_water_um2_per_um3": {"400 to 700 nm": 9.3, "700 to 1350 nm": 2.8}, "mean_interband_ε2_from_800_to_2500_nm": 72}, "ground_state": {"method": "r²SCAN", "program": "dft", "energy_above_hull_meV_per_atom": 0, "magnetic_order": "none"}, "notes_on_the_results": {"notes": ["The mean ε₁ first rises through zero at 0.48 eV, but with an ε₂ of 134 that is too damped to count as a plasmon. The lowest zero that is sharp, or has little loss, is the plasmon at 16.35 eV.", "The mean ε₂ of the transitions between bands is already over 1 at 0.3 eV, the lowest energy that is looked at, so no onset is given. A clear window, in which it stays under 1 just above the plasmon, is looked for only where the plasmon lies under 5 eV.", "The absorption of a small sphere of it in water has no strong, clear peak between 0.5 and 5 eV, but rises to 43 μm² per μm³ by 5 eV. The sphere's plasmon needs ε₁ near −3.5 and a small ε₂."]}, "run_times": {"this_property": ["r²SCAN single point with independent-particle optics (8 atoms, 432 k-points, 140 bands, k·p interpolation between the k-points): 66 s on 4 vCPUs (AMD EPYC)."]}}